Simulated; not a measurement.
{"formula": "BaNdFe2O5", "space_group": "Pmma", "property": "electric field gradients and quadrupole couplings", "method": {"name": "r²SCAN+U (U = 2.5 eV on Fe)", "program": "our DFT code", "known_error": "In our tests on 74 crystals, none a known magnet or with a U, 83 quadrupole couplings lay typically 10% from the measured ones, but small ones can be far off, and in four salts with nearly degenerate d orbitals Fe's Mössbauer splittings were mostly 1.6 to 3 times too large."}, "notes": ["The gradients are for atoms at rest. Vzz is the tensor's principal value of largest size. A coupling is the size of eQVzz/h, for the isotope's tabulated quadrupole moment Q (Stone, IAEA, INDC(NDS)-0833, 2021). A site's number counts its element's sites in the structure's order.", "The gradients are those of the magnetic state, whose order, uneven filling of the orbitals or slight distortion can give a site a gradient or an asymmetry that the structure's symmetry forbids. Where it makes a site's atoms differ, the largest is given. An NQR line leaves out the hyperfine field of that order, which would split it.", "Any hyperfine field from the 4f moments of Nd is left out.", "The remaining notes are on the crystal's structure and ground state.", "A measured crystal that otherwise matches it is reported with a distortion to a lower symmetry, which the calculated one lacks.", "Nd is calculated as trivalent, with its 4f electrons held in the core, so their moment and levels are left out. Its PAW file is pslibrary's, regenerated with an added f projector that was set by agreement with VASP.", "In our tests on oxides, the gap in r²SCAN with a U missed measured ones by 0.5 eV on average, and was about as often too wide as too narrow.", "r²SCAN+U can choose the wrong magnetic order, or give one to a crystal that really has none."], "caution": "Some of these results are doubtful; see the notes after them.", "structure": {"cell": {"a": 8.189, "b": 3.89, "c": 7.67}, "sites": [["Ba", "2a", 0, 0, 0], ["Nd", "2c", 0, 0, 0.5], ["Fe", "2f", 0.25, 0.5, 0.2489], ["Fe", "2f", 0.25, 0.5, 0.7366], ["O", "2e", 0.25, 0, 0.3072], ["O", "2e", 0.25, 0, 0.6866], ["O", "2f", 0.25, 0.5, 0.004], ["O", "4j", 0.0137, 0.5, 0.3021]], "relaxed_in": "r²SCAN+U (U = 2.5 eV on Fe)", "starting_structure": "a measured one from the Crystallography Open Database"}, "values": {"sites": {"Ba": {"Vzz_1e21_V_per_m2": 5.94, "asymmetry": 0.12, "isotope": "137Ba", "quadrupole_coupling_size_MHz": 33.9, "highest_NQR_line_MHz": 17.0}, "Nd": {"Vzz_1e21_V_per_m2": null}, "Fe1": {"Vzz_1e21_V_per_m2": 3.31, "asymmetry": 0.99}, "Fe2": {"Vzz_1e21_V_per_m2": 11.6, "asymmetry": 0.4}, "O1": {"Vzz_1e21_V_per_m2": 5.04, "asymmetry": 0.77, "Vzz_axis": "along b", "isotope": "17O", "quadrupole_coupling_size_MHz": 3.12, "highest_NQR_line_MHz": 0.858}, "O2": {"Vzz_1e21_V_per_m2": 4.32, "asymmetry": 0.45, "Vzz_axis": "along b (towards a neighbouring Fe)", "isotope": "17O", "quadrupole_coupling_size_MHz": 2.67, "highest_NQR_line_MHz": 0.773}, "O3": {"Vzz_1e21_V_per_m2": 5.05, "asymmetry": 0.23, "Vzz_axis": "along c (towards a neighbouring Fe)", "isotope": "17O", "quadrupole_coupling_size_MHz": 3.13, "highest_NQR_line_MHz": 0.928}, "O4": {"Vzz_1e21_V_per_m2": 4.51, "asymmetry": 0.59, "Vzz_axis": "towards a neighbouring Fe", "isotope": "17O", "quadrupole_coupling_size_MHz": 2.79, "highest_NQR_line_MHz": 0.791}}}, "ground_state": {"method": "r²SCAN+U", "program": "our DFT code", "energy_above_hull_meV_per_atom": 2, "magnetic_order_without_4f_moments": "antiferromagnetic"}, "notes_on_the_results": {"notes": ["In 10²¹ V/m², Vzz comes out as +3.88 (asymmetry 0.84) at Nd. That isn't given as a value, since the 4f electrons are frozen as a round shell, which leaves out their own gradient.", "By Löwdin's projections, O1's p orbital along the axis of Vzz holds 1.65 electrons, and the two across it 1.73 each on average; O3's p orbital along the axis of Vzz holds 1.65 electrons, and the two across it 1.73 each on average; O4's p orbital along the axis of Vzz holds 1.66 electrons, and the two across it 1.72 each on average. These counts move charge from anions to cations, so they compare only between sites with like neighbours, and to about 0.03 electron. In our tests an imbalance of under 0.2 electron followed the gradient poorly.", "Where the asymmetry is near 1, Vzz's sign and axis say little.", "The remaining notes are on the crystal's structure and ground state.", "The crystal's relaxation began in space group Pmc2_1 with 18 atoms in the primitive cell, and ended within 0.03 Å of the higher symmetry of space group Pmma.", "The lowest calculated mixture of competing phases rests on the fitted energy of Fe, with which that metal's compounds are usually off by 0.1 eV for each of its atoms, and seldom by over 0.3. Alloys and other metal-rich compounds of Fe are left out in r²SCAN+U, and one of them might lower the mixture.", "The electrons with a U may settle in several states, and this is the lowest that a search found in this cell."]}, "run_times": {"this_property": ["Our DFT code, r²SCAN+U single point with electric field gradients (36 atoms, 96 k-points, spin-polarised): 39 s on 16 vCPUs (AMD EPYC).", "Our DFT code, r²SCAN+U single point (36 atoms, 96 k-points, spin-polarised): 59 s on 16 vCPUs (AMD EPYC).", "Together these used 26 vCPU-minutes."]}}